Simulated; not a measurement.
{"material": "amorphous Si₅₄Na₃₀B₁₆ oxide", "nominal_atomic_percent": {"B": 6.48, "Na": 12.15, "O": 59.51, "Si": 21.86}, "how_its_cells_were_made": "The learned potential PET-MAD-S 1.6 cooled 6 melts of about 100 atoms (starting temperature 3800 to 4400 K) at 110 to 120 K/ps, with its pressure corrected to DFT's, to 45% of their starting temperature, and then to 300 K in a few ps. VASP, in r²SCAN+rVV10 without spin, then relaxed each glass's atoms and volume at 0 K. Springs kept the hot anions from pairing. So fast a quench leaves more disorder than a real glass has, and the composition may really crystallise or unmix.", "cell": "Number 2 of 6. One cell's values scatter about the glass's.", "atoms_in_the_cell": {"B": 7, "Na": 13, "O": 61, "Si": 22}, "structure": {"method": "A learned potential's quench, last relaxed in r²SCAN+rVV10 by our DFT code.", "cubic_cell_side_angstrom": 11.572, "positions_angstrom": {"B": [[2.71, 5.18, 5.62], [6.21, 0.23, 5.24], [5.08, 7.35, 3.16], [2.51, 6.1, 1.51], [9.29, 2.12, 11.01], [8.1, 0.32, 9.56], [6.68, 2.09, 5.32]], "Na": [[3.71, 10.32, 5.46], [5.23, 4.4, 4.62], [11.32, 7.35, 2.02], [8.12, 7.57, 8.4], [8.89, 3.99, 6.3], [8.32, 4.93, 11.24], [11.5, 2.18, 8.51], [1.85, 7.84, 10.27], [1.92, 5.07, 8.12], [7.39, 2.17, 2.25], [5.96, 10.98, 7.73], [3.68, 2.14, 7.07], [6.35, 8.41, 5.9]], "O": [[9.07, 0.95, 10.26], [2.07, 11.45, 3.49], [7.28, 6.03, 1.54], [5.36, 5.01, 0.12], [2.09, 2.78, 8.6], [2.27, 7.26, 2.19], [4.82, 6.27, 2.36], [2.98, 6.24, 0.22], [0.52, 9.66, 2.23], [6.97, 1.05, 4.36], [3.75, 2.2, 10.68], [5.95, 3.86, 2.51], [9.66, 10.7, 1.8], [4.78, 6.91, 9.97], [9.71, 8.54, 4.82], [5.93, 10.54, 5.36], [2.11, 4.88, 2.01], [1.47, 3.49, 11.07], [2.77, 0.89, 1.15], [8.79, 6.46, 3.67], [10.94, 11.56, 7.99], [0.77, 7.0, 4.1], [0.21, 4.45, 3.89], [9.69, 2.03, 6.98], [1.79, 2.46, 3.05], [2.78, 11.36, 10.3], [7.11, 10.56, 1.08], [10.96, 5.19, 11.44], [8.91, 9.35, 11.23], [1.35, 9.93, 8.72], [8.45, 2.72, 0.24], [6.05, 8.64, 8.29], [10.61, 2.61, 10.72], [11.48, 3.41, 1.57], [11.34, 10.34, 11.4], [9.34, 10.95, 6.03], [7.02, 3.33, 5.39], [6.41, 7.64, 3.46], [8.25, 0.08, 8.21], [4.98, 0.1, 0.17], [0.26, 0.64, 1.74], [3.59, 9.07, 9.34], [0.55, 6.29, 9.29], [10.4, 5.97, 5.58], [4.11, 8.09, 3.72], [8.47, 8.38, 1.99], [11.41, 10.59, 4.52], [5.82, 1.28, 6.17], [10.42, 9.26, 9.14], [9.34, 6.32, 9.74], [3.52, 4.27, 6.1], [1.35, 5.29, 6.05], [3.1, 6.18, 4.71], [6.92, 11.41, 10.08], [2.05, 9.02, 4.38], [5.68, 9.22, 10.89], [3.55, 11.2, 7.67], [3.51, 4.62, 9.82], [8.05, 6.98, 6.24], [11.3, 9.27, 6.74], [11.08, 7.75, 11.22]], "Si": [[1.13, 10.13, 3.69], [9.19, 7.01, 5.18], [11.22, 10.78, 1.38], [1.03, 3.84, 2.64], [6.17, 10.7, 11.32], [10.38, 9.83, 5.51], [10.84, 6.33, 10.21], [11.44, 10.03, 8.15], [5.85, 5.16, 1.68], [0.28, 5.71, 4.92], [11.51, 3.68, 11.55], [2.88, 10.5, 8.91], [10.43, 9.15, 10.74], [9.53, 0.5, 7.24], [5.1, 8.46, 9.54], [7.73, 7.11, 2.66], [4.18, 5.69, 10.83], [1.74, 1.01, 2.35], [3.56, 0.74, 11.34], [2.47, 7.46, 3.85], [8.49, 9.76, 1.17], [2.67, 3.21, 10.0]]}}, "density": {"method": "The volume that VASP's r²SCAN+rVV10 gave after the learned potential's quench.", "known_error": "It was 4% from the measured density (root mean square) in 45 oxide glasses and dense films.", "g_per_cm3": 2.11}, "thermal_conductivity": {"method": "Calculated by the harmonic theory of Allen and Feldman, in r²SCAN+rVV10 without spin, by our plane-wave PAW DFT code. That relaxed the cell's atoms again at its volume, to 0.003 eV/Å, and found its force constants by perturbation theory, at 500 eV and Γ. They were interpolated to 4×4×4 wavevectors, with the long-ranged forces of the Born charges. A mode's diffusivity sums its couplings to the others by the heat flux, and we gave that sum's delta function a Gaussian's standard deviation of 1.3 meV, which is four spacings of the lower half of the modes. The modes have Bose–Einstein statistics, and the structure is frozen at every temperature. Anharmonicity, the long free paths of sound waves, any electrons' heat and a film's interfaces are left out.", "known_error": "It usually reads low, and it failed its check on films. For about 55 bulk oxide glasses at room temperature, it gave a median 0.8 of the measured value, and 0.65 to 1.1 for eight in ten. About a quarter of those were measured as diffusivities, which we multiplied by our own heat capacities. For 19 oxide and nitride films the median was 0.8 too, but that range was 0.5 to 1.6, and it predicted the changes between one laboratory's films no better than assuming none. In–Zn and In–Ga–Zn oxides read 0.45 to 0.75, and no oxide of Hf or Zr could be checked. Other temperatures are nearly unchecked, and the cold values can be much lower still, as Si₃N₄'s was at 100 K.", "at_300_k_w_per_m_k": 0.694, "along_x_y_and_z_at_300_k_w_per_m_k": [0.733, 0.723, 0.625], "by_temperature_w_per_m_k": {"100 K": 0.396, "150 K": 0.514, "200 K": 0.594, "250 K": 0.651, "300 K": 0.694, "400 K": 0.753, "500 K": 0.791, "600 K": 0.816}}, "dielectric_response": {"method": "Perturbation theory in r²SCAN+rVV10 by our DFT code, on a shifted 2×2×2 mesh, with the ions' part from the harmonic modes at Γ. One soft mode can dominate that part in a cell.", "known_error": "These weren't themselves checked against measurements. In 356 oxide cells both constants were a median 2% above those of a method in VASP, whose static constant erred by about 25% against measured oxides. That one was 1.6 to 1.8 times too high for five of nine films with much La or Zr, and only 0.4 to 0.6 of the four highest measured constants, those of Nb₂O₅, SrTa₂O₆, LaLuO₃ and a bismuth borate.", "electronic_dielectric_constant": 2.09, "static_dielectric_constant": 4.65, "mean_born_charges_e": {"B": 1.95, "Na": 1.06, "O": -1.55, "Si": 3.04}}, "run_times": ["r²SCAN+rVV10 relaxation, perturbation theory with a field and Allen–Feldman sums in our DFT code (103 atoms): 503 s on 16 vCPUs (AMD EPYC)."]}